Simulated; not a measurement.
{"formula": "AcNiTcO6", "space_group": "P312", "property": "Bader charges", "method": {"name": "r²SCAN+U (U = 2.4 eV on Ni), with Bader's analysis of the density", "program": "our DFT code", "known_error": "In our tests on over 100 crystals, our DFT code's and VASP's mean charges of an element differed by 0.01 e in the median, and by about 0.3 e at most, in perchlorates, where our DFT code's match a calculation with all the electrons."}, "notes": ["A Bader charge is not an oxidation state: in a salt it's usually smaller, and in an alloy it also counts how the atoms share the space.", "Our own script averages the atoms' charges, and gives any maximum of the density on a bond between two like atoms of a non-metal or metalloid to those atoms.", "The values leave out spin–orbit coupling.", "The remaining notes are on the crystal's structure and ground state.", "In our tests on oxides of divalent Mn or Ni, the gap in r²SCAN with a U was mostly too narrow, by up to 1.8 eV.", "r²SCAN+U can choose the wrong magnetic order, or give one to a crystal that really has none."], "caution": "The crystal's structure or ground state is in some doubt; see the notes after the results.", "structure": {"cell": {"a": 5.215, "c": 5.225}, "sites": [["Ni", "1a", 0, 0, 0], ["Ac", "1d", "1/3", "2/3", 0.5], ["Tc", "1e", "2/3", "1/3", 0], ["O", "6l", 0.3545, 0.0603, 0.7942]], "relaxed_in": "r²SCAN+U (U = 2.4 eV on Ni)", "starting_structure": "a calculated one from the Alexandria database"}, "values": {"mean_charges_e": {"Ni": 1.39, "Ac": 2.43, "Tc": 2.73, "O": -1.09}, "mean_basin_volumes_Å3": {"Ni": 8.5, "Ac": 22.5, "Tc": 8.4, "O": 14.0}}, "ground_state": {"method": "r²SCAN+U", "program": "our DFT code", "energy_above_hull_meV_per_atom": 51, "magnetic_order": "ferromagnetic", "kind_of_order_is_decided_in_this_method": false}, "notes_on_the_results": {"notes": ["The remaining notes are on the crystal's structure and ground state.", "The magnetic order is undecided, since the lowest states are too close to rank with confidence.", "The gap depends on the order: in r²SCAN+U and on the same k-points, another state, with opposed spins and no net moment, has a gap that is 0.11 eV wider."]}, "run_times": {"this_property": ["Our DFT code, r²SCAN+U single point with Bader charges (9 atoms, 384 k-points, spin-polarised): 97 s on 4 vCPUs (Intel Xeon)."]}}